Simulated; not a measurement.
{"formula": "MgMnP2O7", "space_group": "P-1", "property": "band gap", "method": {"name": "HSE06, without phonons or spin–orbit coupling", "program": "dft"}, "notes": ["Whether the gap is direct is judged in the zone of the magnetic cell, which is twice as large as the crystal's primitive cell and folds its bands.", "Excitations within a partly filled d shell can absorb light far below this gap.", "The remaining notes are on the crystal's structure and ground state.", "r²SCAN+U can choose the wrong magnetic order, or give one to a crystal that really has none."], "structure": {"cell": {"a": 5.323, "b": 6.516, "c": 7.435, "alpha": 80.29, "beta": 84.72, "gamma": 72.49}, "sites": [["Mg", "2i", 0.1727, 0.3465, 0.3547], ["Mn", "2i", 0.2008, 0.8425, 0.8442], ["P", "2i", 0.2791, 0.8101, 0.3884], ["P", "2i", 0.2926, 0.3149, 0.9172], ["O", "2i", 0.1101, 0.6543, 0.4233], ["O", "2i", 0.1184, 0.0468, 0.3359], ["O", "2i", 0.1382, 0.5378, 0.8248], ["O", "2i", 0.1437, 0.147, 0.9279], ["O", "2i", 0.3948, 0.3182, 0.102], ["O", "2i", 0.4411, 0.7571, 0.2011], ["O", "2i", 0.4634, 0.779, 0.54]], "relaxed_in": "r²SCAN+U (U = 1.7 eV on Mn)", "starting_structure": "a calculated one from the Materials Project"}, "values": {"band_gap_eV": 5.6, "gap_type": "indirect", "least_direct_gap_eV": 5.68, "sizes_of_the_largest_moments_within_atomic_spheres_μB": {"Mn": 4.24}}, "ground_state": {"method": "r²SCAN+U", "program": "dft", "energy_above_hull_meV_per_atom": 0, "band_gap_eV": 4.53, "magnetic_order": "antiferromagnetic"}, "notes_on_the_results": {"on_the_method": {"known_error": "We have no test on such salts of divalent manganese, and in our tests on ten ionic halides without moments, to which it gave 4 to 6 eV, HSE06 was 1.1 to 2.6 eV narrower than the measured band gap."}}, "run_times": {"this_property": ["HSE06 single point with band energies (44 atoms, 12 k-points, bands at 7 k-points, spin-polarised): 87 s on 16 vCPUs (AMD EPYC)."]}}